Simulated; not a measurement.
{"formula": "BaHgSe2", "space_group": "Pmc2_1", "property": "point defect", "of": {"defect": "N on Se's site", "site": ["Se", "2b", 0.5, 0.0164, 0.2755]}, "method": {"name": "HSE06 supercell at one k-point, with the atoms held where r²SCAN+rVV10 left them after a search in PBEsol, and corrected for its size", "program": "VASP 6.6.1, with our DFT code for the band gap and the permittivities, and pydefect 0.10.1 for the correction"}, "notes": ["Charges from +3 to −1 were calculated, in a supercell of 64 atoms whose images lie 11.6 Å apart. There, at one mean-value k-point, away from Γ, VASP relaxed 22 defect structures with PBEsol, and then, with r²SCAN+rVV10, the best at each charge that the defect held. A relaxation stops, often at its first step in the second functional, once it is predicted to gain under 4 meV more in the first or 8 meV in the second, and that gain is counted. One that runs out of steps may have up to 50 meV left. The size correction (after Kumagai and Oba) uses a static permittivity of 13.6 to 16.4 by axis. Of three sites it is on the one that is lowest at a charge of −1, by 0.08 and 0.18 eV in PBEsol. Its other charges were started only there, and on another site its levels may differ. Of the four sites that Se has, only three were calculated.", "The remaining notes are on the crystal's structure and ground state.", "Without spin–orbit coupling, a narrow gap in r²SCAN+rVV10 of a compound of Sb, Te, Hg or Tl can be too wide as well as too narrow."], "structure": {"cell": {"a": 4.374, "b": 14.906, "c": 7.608}, "sites": [["Ba", "2a", 0, 0.1012, 0], ["Ba", "2a", 0, 0.3916, 0.3201], ["Hg", "2b", 0.5, 0.1433, 0.5066], ["Hg", "2b", 0.5, 0.3515, 0.8395], ["Se", "2a", 0, 0.2263, 0.621], ["Se", "2b", 0.5, 0.0164, 0.2755], ["Se", "2b", 0.5, 0.2603, 0.1116], ["Se", "2b", 0.5, 0.4701, 0.6113]], "relaxed_in": "r²SCAN+rVV10", "starting_structure": "a measured one from the Crystallography Open Database"}, "values": {"host_band_gap_eV": 1.56, "stable_charges": [2, 1, -1], "transition_levels": [{"charges": "+2/+1", "above_valence_band_eV": 0.39, "below_conduction_band_eV": 1.17}, {"charges": "+1/-1", "above_valence_band_eV": 0.89, "below_conduction_band_eV": 0.67}]}, "ground_state": {"method": "r²SCAN+rVV10", "program": "our DFT code", "energy_above_hull_meV_per_atom": 0, "magnetic_order": "none"}, "notes_on_the_results": {"notes": ["VASP then ran HSE06 on five of the defect's structures and on the perfect cell, with the atoms held. Those are the states that were stable in r²SCAN or might become so, and the hybrid hasn't tested any other charge. The valence-band top is the perfect cell's highest level, moved by r²SCAN's step from its k-point to the true top, and the gap of 1.6 eV is HSE06's by our DFT code. These values leave out spin–orbit coupling, which narrows the ground state's gap by 0.08 eV.", "As the Fermi level rises through the gap, the defect's charge goes from +2 to +1, then −1. (+2/+1) lies 0.39 eV above the valence-band top and 1.17 eV below the conduction-band bottom. (+1/−1) lies 0.89 eV above the valence-band top and 0.67 eV below the conduction-band bottom. It takes more than one electron at once (negative U), and there the charge 0 lies 0.16 eV higher.", "Counting from the valence-band top, the study from r²SCAN+rVV10's energies, in the same gap, has (+2/+1) at 0.36 eV; (+1/0) at 0.65 eV; (0/−1) at 0.69 eV.", "At a charge of −1, it has 2 Hg at 2.08 to 2.20 Å and 2 Ba at 2.71 Å, where Se had 2 Hg at 2.58 to 3.14 Å and 4 Ba at 3.28 Å (of which 2 Ba are now 3.76 to 3.79 Å away), and lies 0.6 Å off the site, and 2 Hg atoms have moved 1.0 to 1.2 Å towards the defect's site. At a charge of +1, it has 1 Se at 1.92 Å, 1 Hg at 2.22 Å and 2 Ba at 2.66 Å, where Se had 2 Hg at 2.58 to 3.14 Å and 4 Ba at 3.28 Å (of which 2 Ba are now 4.98 Å away and 1 Hg is now 4.56 Å away), and lies 2.0 Å off the site. At a charge of +2, with one unpaired electron and 74% of the atoms' spin on one N, it has 1 Se at 1.83 Å, 1 Hg at 2.34 Å and 2 Ba at 2.82 Å, where Se had 2 Hg at 2.58 to 3.14 Å and 4 Ba at 3.28 Å (of which 2 Ba are now 5.14 to 5.17 Å away and 1 Hg is now 4.81 Å away), and lies 2.2 Å off the site.", "At a charge of +1 and +2 it has moved so far that it is really an interstitial beside a vacancy. Only the nearest neighbours are listed, so longer bonds may be left out."], "on_the_method": {"known_error": "Only two deep acceptors' levels were checked, which were 0.06 and 0.13 eV deeper than measured."}}, "run_times": {"this_property": ["Our DFT code, r²SCAN single point, 2 runs (16 atoms): 19 s (24 k-points) and 53 s (80 k-points) on 4 vCPUs (AMD EPYC).", "Our DFT code, r²SCAN single point with band energies (16 atoms, 24 k-points, bands at 44 k-points): 22 s on 16 vCPUs (Intel Xeon).", "Our DFT code, r²SCAN single point with band energies, 2 runs (16 atoms, 24 k-points): 22 s (bands at 7 k-points) and 26 s (bands at 8 k-points) on 4 vCPUs (AMD EPYC).", "Our DFT code, HSE06 single point with band energies (16 atoms, 30 k-points, bands at 2 k-points): 3.6 min on 32 vCPUs (Intel Xeon).", "Our DFT code, r²SCAN single point with band energies (16 atoms, 40 k-points, bands at 4 k-points): 28 s on 4 vCPUs (AMD EPYC).", "Our DFT code, r²SCAN DFPT Γ-point phonons, permittivity and Born charges with their ground state (16 atoms, 60 k-points, 180-point k-mesh for the density and further k-points of its own for the field's response): 4.5 min on 16 vCPUs (AMD EPYC).", "pydefect, finite-size charge corrections, 34 runs: 2 to 4 s each on 4 vCPUs, summing to 84 s.", "Its runs, timed or not, include those on the perfect crystal, and the semilocal search for the defect's structures."]}}